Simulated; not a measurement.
{"material": "amorphous SiO₂/largely crystalline HfO₂ with an oxide layer of 50% Al and 50% Dy, at 3.6×10¹⁴ cations/cm²", "family": "thinner and thicker dipole layers between amorphous silica and largely crystalline hafnia", "design": {"dopant": "Al", "codopant": "Dy", "share": 50, "cations": 4}, "added_cations_1e14_per_cm2": {"Al": 1.81, "Dy": 1.81}, "method": "Learned potentials made this structure. NEP89 quenched the two films, and PET-MAD relaxed them, and then, with every mass set to 25 u, melted the middle of the stack at 5000 K, held it at 3200 K for 4.5 ps, cooled it to 1400 K in 9 ps and then to 100 K, and relaxed it. r²SCAN in our DFT code at 500 eV (PAW, Γ point, dipole correction) then relaxed it for up to 12 steps, towards 0.12 eV/Å. Atoms tagged 0 stayed where the potentials put them, and those tagged 2 moved as one body. The undoped stacks' and crystalline oxides' values were calculated beforehand in our DFT code, with the same PAW files. A threshold shift is the vacuum step of a blank, which is the same stack with a layer of HfO₂, less this stack's. The learned potential is poor for open 4f shells, so it melted Y in place of Dy, and only the DFT relaxation tells the two apart. There Dy is trivalent, with its 4f electrons held in the core, so their levels are left out of the gap. The blank's layer has as many cations as this one. What HSE06 adds to the blank is taken from a blank with eight. No cell was tested for whether bonds still join the silica to the hafnia.", "check_against_measurements": "At this dose the method failed its check. With La, Al and Y, mean shifts from the blank were 0.165 V off, where predicting no shift gives 0.166, though the three came out in the measured order. From the stack with no layer, which wasn't the check's zero, they were 0.05 V off. The measured values were interpolated or scaled from other doses, and the other elements and quantities are unchecked at this one. Measured with Al alone, in other stacks: +40 mV for each 10¹⁴/cm² (Suarez-Segovia et al., IEEE Electron Device Letters), and +0.12 V for 0.56 nm of its oxide (Zheng et al., IEEE Transactions on Electron Devices, 2022). Measured with Dy alone, in other stacks: about −0.25 V from a 1 nm cap, of which an unknown share reached the interface (Van Elshocht et al., Journal of Vacuum Science and Technology B 27, 209, 2009).", "limits": "There is no silicon channel, gate metal or fixed charge, and the layer was put at the interface by hand. The potentials have no explicit long-range electrostatics. PET-MAD's energies favour large dipoles more than r²SCAN's do, so it probably exaggerates differences between layers. The slab's free faces can set its gap. The melt's height is fixed by an assumed volume for each oxide, which the added thickness mostly repeats.", "note": "This is one small glass. Its step scatters from glass to glass by 0.6 to 1.2 V, depending on the layer, so only the mean of many is a prediction. A state's shares are as our DFT code divides it among the atoms, and another division would give other shares.", "caution": "Some of these results are doubtful; see the notes after them.", "zero_of_the_shifts": "The blank only adds HfO₂ to HfO₂, which should shift nothing, yet its vacuum step lies 0.21 ± 0.05 V from that of the stack with no layer, for an unknown cause. So the zero of these shifts is unsure by about that much, and those from the blank were mostly more negative than the measured ones. This layer's mean shift is negative from the blank and positive from the stack with no layer, so the calculation doesn't show which way it moves a threshold.", "threshold_shift_of_all_cells_V": {"mean": -0.112, "standard_error": 0.088, "cells": 124, "mean_from_the_stack_with_no_layer": 0.103}, "r2SCAN": {"vacuum_step_hafnia_less_silica_eV": -1.15, "slab_gap_eV": 4.319, "highest_filled_state_shares": {"O": 0.96, "Si": 0.0, "Hf": 0.04, "Dy": 0.0, "Al": 0.0}, "lowest_empty_state_shares": {"O": 0.41, "Si": 0.01, "Hf": 0.54, "Dy": 0.02, "Al": 0.02}, "threshold_shift_V": -0.261, "largest_force_left_eV_per_angstrom": 0.091, "dopants": {"Al": {"effective_coordination_number": 4.36, "oxygen_bond_angstrom": 1.824, "share_of_its_oxygens_on_Si": 0.11, "share_of_its_oxygens_on_Hf": 0.89}, "Dy": {"effective_coordination_number": 4.66, "oxygen_bond_angstrom": 2.241, "share_of_its_oxygens_on_Si": 0.62, "share_of_its_oxygens_on_Hf": 0.5}}, "Si_O_Si_bridges": 43, "oxygens_on_one_Si": 10, "O_O_bonds": 0}, "structure_from_the_learned_potentials": {"cell_angstrom": [10.5, 10.5, 28.0], "elements": "O Si O Si O O Si Si O Si O Si O O O O Si O O O O Si Si O O O Si O O O O O Si O O O O Si O O O O Si O O Si Si Si O O O Si O O Si O O O O O O Si Si O O O O O Si Si Si Si O Hf O O Hf O O O Hf Hf O O O Hf O Hf O Hf O O Hf O O O O Hf O O O O O Hf Hf O O Hf Hf O O Hf Hf O Hf O O Hf O O O O O O O O Hf O Hf O Hf O O O O O O Hf O O O Hf Hf Hf Dy Al O O O Al O O Dy O", "tags": "0011100001111100010101111001100101010111011010111111001101100000000000111122222221121211112122221211111121212222222221211112222111221212111121111111111111", "positions_angstrom": [[10.264, 2.8, 5.523], [2.263, 7.018, 7.068], [2.73, 4.25, 13.233], [6.228, 9.086, 12.314], [3.909, 6.931, 10.995], [3.798, 2.827, 8.313], [10.419, 5.594, 7.563], [8.931, 3.667, 6.032], [3.517, 6.931, 6.065], [2.444, 4.962, 14.691], [5.222, 1.584, 10.2], [3.858, 2.332, 9.819], [7.357, 3.12, 11.77], [6.282, 7.452, 12.136], [2.628, 7.058, 8.648], [5.298, 7.05, 7.888], [6.586, 6.3, 8.481], [7.625, 9.544, 12.971], [7.691, 7.498, 8.546], [8.895, 6.404, 10.701], [1.378, 5.684, 6.884], [8.575, 0.241, 13.592], [3.735, 0.072, 13.637], [9.35, 2.618, 10.104], [0.607, 0.136, 11.038], [4.754, 1.205, 6.371], [3.985, 2.627, 6.708], [5.923, 9.574, 10.812], [9.301, 7.793, 17.149], [5.816, 10.239, 8.342], [1.142, 0.468, 6.153], [2.835, 9.646, 14.623], [9.658, 3.0, 8.593], [2.698, 0.604, 12.515], [2.437, 2.69, 6.16], [1.328, 2.765, 11.64], [10.167, 6.987, 8.34], [5.348, 6.3, 11.343], [3.686, 3.557, 10.883], [4.344, 1.464, 14.263], [7.506, 3.908, 5.246], [1.521, 8.167, 10.632], [6.143, 0.305, 9.808], [3.308, 9.922, 7.463], [8.947, 1.21, 12.354], [5.055, 7.336, 6.301], [0.58, 9.379, 10.008], [9.055, 7.399, 9.472], [6.15, 5.843, 9.994], [7.608, 0.879, 10.086], [9.545, 8.874, 9.953], [2.331, 4.072, 11.663], [1.452, 8.335, 6.56], [1.031, 9.946, 8.56], [2.443, 6.875, 10.261], [2.67, 1.27, 10.009], [5.306, 8.948, 6.078], [1.849, 5.445, 10.892], [5.595, 5.127, 12.417], [5.923, 6.235, 5.436], [10.247, 4.506, 8.745], [1.723, 9.815, 7.138], [6.281, 4.722, 6.007], [6.855, 5.044, 7.496], [4.933, 3.802, 6.079], [8.547, 2.899, 7.415], [9.44, 5.187, 6.342], [0.447, 2.175, 8.008], [0.943, 2.064, 6.439], [4.836, 10.209, 7.036], [1.764, 1.204, 11.342], [8.271, 1.969, 11.104], [8.923, 6.852, 13.965], [10.054, 6.684, 15.453], [0.606, 6.406, 22.691], [0.6, 8.848, 22.752], [9.355, 2.46, 22.33], [2.351, 6.455, 20.732], [4.101, 6.405, 22.689], [2.352, 1.207, 20.748], [2.351, 7.701, 22.321], [4.082, 2.101, 16.253], [0.506, 0.007, 19.185], [9.352, 9.18, 20.939], [2.946, 3.934, 15.95], [5.854, 2.46, 22.33], [3.943, 5.087, 19.055], [5.364, 9.351, 18.011], [10.082, 0.113, 16.992], [2.205, 7.578, 18.872], [5.849, 6.459, 20.731], [0.885, 5.278, 14.882], [0.604, 5.042, 21.214], [2.352, 3.925, 20.933], [7.603, 8.848, 22.754], [0.603, 3.604, 22.749], [8.335, 10.322, 18.821], [9.352, 7.703, 22.323], [8.142, 2.409, 17.243], [5.96, 2.911, 15.78], [7.648, 5.383, 19.072], [2.341, 6.388, 17.278], [4.227, 7.801, 18.875], [9.446, 6.297, 18.592], [4.102, 10.294, 21.23], [4.814, 8.51, 16.339], [9.355, 6.455, 20.735], [2.358, 4.293, 18.09], [7.604, 10.296, 21.232], [5.854, 3.93, 20.935], [7.604, 1.162, 22.707], [2.353, 2.457, 22.33], [0.602, 10.294, 21.231], [9.356, 3.926, 20.931], [7.606, 5.042, 21.212], [0.606, 1.16, 22.707], [4.1, 8.846, 22.75], [9.548, 1.494, 18.539], [4.104, 1.16, 22.706], [5.596, 0.664, 16.924], [3.985, 10.446, 19.112], [3.482, 2.55, 18.132], [0.959, 8.133, 15.364], [5.854, 9.184, 20.943], [7.606, 3.604, 22.745], [5.853, 1.211, 20.748], [5.852, 7.702, 22.321], [3.352, 6.294, 14.692], [3.058, 7.866, 15.84], [2.166, 9.156, 17.482], [4.102, 5.041, 21.214], [2.351, 9.18, 20.939], [0.859, 2.515, 18.386], [9.353, 1.206, 20.749], [6.058, 5.496, 16.85], [7.601, 6.407, 22.685], [2.336, 1.017, 16.378], [2.267, 0.828, 18.478], [0.211, 7.947, 19.083], [7.63, 1.022, 14.669], [4.102, 3.603, 22.746], [7.494, 4.337, 16.33], [0.92, 10.114, 15.58], [5.764, 6.343, 18.614], [7.988, 5.695, 12.493], [6.997, 1.46, 16.225], [9.263, 5.251, 16.789], [0.687, 5.236, 19.026], [6.764, 8.026, 18.403], [9.711, 9.242, 18.228], [7.584, 4.368, 14.365], [4.958, 9.62, 13.166], [5.966, 3.213, 13.42], [10.002, 10.319, 14.222]]}, "structure_after_r2SCAN": {"cell_angstrom": [10.5, 10.5, 28.0], "elements": "O Si O Si O O Si Si O Si O Si O O O O Si O O O O Si Si O O O Si O O O O O Si O O O O Si O O O O Si O O Si Si Si O O O Si O O Si O O O O O O Si Si O O O O O Si Si Si Si O Hf O O Hf O O O Hf Hf O O O Hf O Hf O Hf O O Hf O O O O Hf O O O O O Hf Hf O O Hf Hf O O Hf Hf O Hf O O Hf O O O O O O O O Hf O Hf O Hf O O O O O O Hf O O O Hf Hf Hf Dy Al O O O Al O O Dy O", "tags": "0011100001111100010101111001100101010111011010111111001101100000000000111122222221121211112122221211111121212222222221211112222111221212111121111111111111", "positions_angstrom": [[10.264, 2.8, 5.523], [2.263, 7.018, 7.068], [2.632, 4.272, 13.16], [6.134, 9.099, 12.299], [3.835, 7.02, 10.972], [3.798, 2.827, 8.313], [10.419, 5.594, 7.563], [8.931, 3.667, 6.032], [3.517, 6.931, 6.065], [2.271, 5.07, 14.545], [5.03, 1.464, 10.288], [3.752, 2.309, 9.808], [7.231, 3.269, 11.619], [6.172, 7.466, 12.158], [2.628, 7.058, 8.648], [5.298, 7.05, 7.888], [6.586, 6.3, 8.481], [7.488, 9.59, 12.997], [7.691, 7.498, 8.546], [8.9, 6.387, 10.659], [1.378, 5.684, 6.884], [8.39, 0.345, 13.543], [3.615, 0.157, 13.512], [9.329, 2.638, 10.097], [0.475, 0.181, 11.008], [4.754, 1.205, 6.371], [3.985, 2.627, 6.708], [5.981, 9.538, 10.764], [9.092, 7.972, 16.887], [5.816, 10.239, 8.342], [1.142, 0.468, 6.153], [2.671, 9.755, 14.47], [9.658, 3.0, 8.593], [2.623, 0.706, 12.369], [2.437, 2.69, 6.16], [1.187, 2.833, 11.576], [10.167, 6.987, 8.34], [5.244, 6.35, 11.32], [3.59, 3.546, 10.854], [4.225, 1.536, 14.146], [7.506, 3.908, 5.246], [1.455, 8.204, 10.62], [6.073, 0.31, 9.808], [3.308, 9.922, 7.463], [8.721, 1.307, 12.297], [5.055, 7.336, 6.301], [0.514, 9.41, 9.995], [9.05, 7.403, 9.456], [6.124, 5.89, 10.009], [7.485, 1.025, 9.985], [9.49, 8.894, 9.915], [2.233, 4.1, 11.597], [1.452, 8.335, 6.56], [1.031, 9.946, 8.56], [2.378, 6.922, 10.246], [2.474, 1.35, 9.892], [5.306, 8.948, 6.078], [1.792, 5.486, 10.84], [5.406, 5.15, 12.364], [5.923, 6.235, 5.436], [10.247, 4.506, 8.745], [1.723, 9.815, 7.138], [6.281, 4.722, 6.007], [6.855, 5.044, 7.496], [4.933, 3.802, 6.079], [8.547, 2.899, 7.415], [9.44, 5.187, 6.342], [0.447, 2.175, 8.008], [0.943, 2.064, 6.439], [4.836, 10.209, 7.036], [1.615, 1.278, 11.254], [8.142, 2.084, 11.024], [8.744, 6.924, 13.783], [9.888, 6.803, 15.246], [0.303, 6.556, 22.447], [0.298, 8.998, 22.508], [9.053, 2.61, 22.086], [2.049, 6.605, 20.488], [3.799, 6.555, 22.445], [2.05, 1.358, 20.504], [2.049, 7.851, 22.077], [3.867, 2.249, 16.11], [0.224, 0.153, 18.963], [9.05, 9.33, 20.695], [2.732, 4.08, 15.826], [5.552, 2.61, 22.086], [3.664, 5.235, 18.82], [5.144, 9.494, 17.831], [9.856, 0.298, 16.776], [1.911, 7.737, 18.651], [5.547, 6.609, 20.487], [0.706, 5.374, 14.669], [0.302, 5.193, 20.97], [2.05, 4.076, 20.689], [7.301, 8.998, 22.51], [0.301, 3.755, 22.505], [8.047, 10.475, 18.553], [9.05, 7.854, 22.078], [7.89, 2.596, 17.097], [5.734, 3.056, 15.642], [7.357, 5.492, 18.816], [2.037, 6.536, 17.066], [3.945, 7.938, 18.61], [9.146, 6.479, 18.356], [3.8, 10.445, 20.986], [4.591, 8.687, 16.154], [9.053, 6.606, 20.491], [2.066, 4.416, 17.901], [7.302, 10.446, 20.988], [5.552, 4.081, 20.691], [7.302, 1.313, 22.463], [2.051, 2.608, 22.086], [0.3, 10.445, 20.987], [9.054, 4.076, 20.687], [7.304, 5.192, 20.968], [0.304, 1.311, 22.463], [3.798, 8.996, 22.506], [9.291, 1.652, 18.319], [3.802, 1.31, 22.462], [5.363, 0.829, 16.808], [3.691, 10.562, 18.879], [3.217, 2.682, 17.972], [0.799, 8.241, 15.114], [5.552, 9.334, 20.699], [7.304, 3.755, 22.501], [5.551, 1.362, 20.504], [5.55, 7.852, 22.077], [3.181, 6.402, 14.516], [2.857, 7.967, 15.643], [1.853, 9.312, 17.257], [3.8, 5.192, 20.97], [2.049, 9.331, 20.695], [0.594, 2.677, 18.171], [9.051, 1.357, 20.505], [5.793, 5.662, 16.585], [7.299, 6.558, 22.441], [2.126, 1.171, 16.173], [1.995, 0.976, 18.267], [-0.077, 8.11, 18.872], [7.425, 1.146, 14.583], [3.8, 3.753, 22.502], [7.262, 4.49, 16.171], [0.76, 10.217, 15.434], [5.484, 6.471, 18.361], [7.841, 5.676, 12.362], [6.764, 1.609, 16.112], [9.032, 5.418, 16.579], [0.379, 5.401, 18.8], [6.53, 8.129, 18.188], [9.453, 9.411, 17.981], [7.42, 4.398, 14.225], [4.82, 9.683, 13.041], [5.807, 3.241, 13.288], [9.838, 10.445, 14.099]]}, "notes_on_the_results": {"known_limit": "Where our DFT code holds a lanthanide's 4f shell in the core, it uses pslibrary's PAW files with an added f projector. That projector was set by agreement with VASP, so a repeat in VASP isn't wholly independent. "}, "run_times": ["melt and quench of 2 cells with the learned potential PET-MAD, 64 runs (154 atoms): 1,965 to 4,939 s each on 4 vCPUs (AMD EPYC, Intel Xeon).", "r²SCAN relaxation in our DFT code, 126 runs (154 atoms): 100 to 594 s each on 16 vCPUs (AMD EPYC, Intel Xeon).", "HSE06 single point in our DFT code, 4 runs (154 atoms): 413 to 609 s each on 16 vCPUs (AMD EPYC)."]}